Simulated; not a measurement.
{"formula": "WRhPt2", "space_group": "Pmmn", "property": "electric field gradients and quadrupole couplings", "method": {"name": "r²SCAN", "program": "dft", "known_error": "These runs use's own PAW data, which differ from the ground state's."}, "notes": ["The gradients are for atoms at rest. Vzz is the tensor's principal value of largest size.", "Spin–orbit coupling is left out, which can move the gradients at and beside W and Pt. In our tests it moved some heavy elements' by next to nothing, and Bi's in Bi₂Se₃ by over half.", "We haven't compared a gradient at W and Pt with measurement, so the known error doesn't cover it."], "caution": "Some of these results are doubtful; see the notes after them.", "structure": {"origin_choice": 2, "cell": {"a": 4.48, "b": 5.477, "c": 4.829}, "sites": [["W", "2a", 0.25, 0.25, 0.1556], ["Rh", "2b", 0.25, 0.75, 0.1491], ["Pt", "4e", 0.25, 0.5006, 0.6644]], "relaxed_in": "r²SCAN", "starting_structure": "a calculated one from the Alexandria database"}, "values": {"sites": {"W": {"Vzz_1e21_V_per_m2": 8.57, "asymmetry": 0.8}, "Rh": {"Vzz_1e21_V_per_m2": 5.58, "asymmetry": 0.84}, "Pt": {"Vzz_1e21_V_per_m2": -2.78, "asymmetry": 0.48, "Vzz_axis": "along its bonds to Rh and W"}}}, "ground_state": {"method": "r²SCAN", "program": "dft", "energy_above_hull_meV_per_atom": 0, "magnetic_order": "none"}, "notes_on_the_results": {"notes": ["At Pt, a coarser mesh of k-points changes the gradient by 5%.", "By Löwdin's projections in the DFT code, Pt's d orbitals hold 8.86 electrons, and dxy + dx²−y² − (dxz + dyz)/2 − dz² is +0.02, with z along the axis of Vzz. These counts move charge from anions to cations, so they compare only between sites with like neighbours, and to about 0.03 electron. A positive imbalance makes Vzz more positive, but uneven p orbitals, which aren't counted, often outweigh it.", "The gradient at Pt is what is left of large parts that cancel.", "At W and Rh, a coarser mesh of k-points may change the gradient by up to a quarter, or by 0.04 × 10²¹ V/m² where it is small.", "Where the asymmetry is near 1, Vzz's sign and axis say little."]}, "run_times": {"this_property": ["r²SCAN single point with electric field gradients (8 atoms, 3,388 k-points): 2.6 min on 4 vCPUs (Intel Xeon).", "r²SCAN single point with electric field gradients on a coarser k-mesh as a check (8 atoms, 1,584 k-points): 73 s on 4 vCPUs (Intel Xeon).", "r²SCAN single point (8 atoms, 756 k-points): 32 s on 4 vCPUs (AMD EPYC).", "Together these used 17 vCPU-minutes."]}}